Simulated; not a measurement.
{"fragment": "Al(C2H5)", "formula": "AlC2H5", "face": "NiAl(100)", "about": "Part of a network of reactions for the thermal atomic layer deposition of NiAl on itself. The slab was cut from the crystal at rev-vdW-DF2's lattice (a = 2.881 Å), and is 8.6 Å thick, with its lowest 57% of atoms held and Al outermost. In rev-vdW-DF2 its surface energy is 26% above that of the lowest face that was tried, (110), at chemical potentials midway between those of the film's equilibria with its two neighbouring solids. In rev-vdW-DF2's tests of this slab with Cl, CO and an adatom, a finer k-mesh than the energies' moved an energy of adsorption by up to 0.02 eV (1.4%), a wider cell (where the site was the same) by 0.007 eV (0.4%), and more held layers by 0.03 eV (1.9%), where the percentages are of those energies' mean size.", "method": "Plane-wave PAW DFT. rev-vdW-DF2 made the structures and vibrations, from starts that learned potentials proposed, and r²SCAN+rVV10, optB88-vdW and RPBE are single points on those structures. optB88-vdW is close kin to rev-vdW-DF2, so their agreement shows little, and RPBE has no dispersion, so it binds large fragments too weakly. A star marks what is adsorbed. Each fragment is alone in its cell on a clean face, where a film that grows is crowded and rough. Energies are electronic, with no zero-point energy unless they say so. The slab is Al48Ni36, with its lowest 48 atoms held, in a cell of 1.00 nm² by 27.5 Å, with a dipole correction. Its k-mesh is 2×2 shifted for structures and 3×3 shifted for energies, which are extrapolated from a Gaussian smearing of 0.2 eV. Each energy had a search for lower electronic states. rev-vdW-DF2's also tested for a magnet, and the other methods have spin only where it found one. Free molecules and solids were relaxed in rev-vdW-DF2 too, in cells and meshes of their own, and each method has one cutoff for them and the slab. Atoms count as bonded within 1.22 times the sum of their covalent radii plus 0.1 Å, and hollows of different stacking aren't told apart. Wavenumbers are with the slab held still, so by the reduced mass the stretch of a bond to one of its atoms is too low, by up to about half where that atom is much the lighter.", "search": "The learned potential PET-MAD relaxed 112 starts, which were made by docking it at random sites. It then tried 64 changes to the lowest. Another learned potential relaxed 144 more starts. DFT relaxed 4 of the proposed structures.", "known_errors": ["Against 9 binding energies of H, O and small molecules on Ru, Rh and Ir, derived from measurements, the mean absolute error was 0.33 eV (29% of the mean size) in rev-vdW-DF2, 0.49 (43%) in r²SCAN+rVV10, 0.33 (29%) in optB88-vdW and 0.29 (25%) in RPBE. In rev-vdW-DF2, all of them were too strong. RPBE's error is mostly that of NH₃ and two alkanes, which it binds too weakly or not at all. In rev-vdW-DF2, 7 differences between them of over 0.2 eV (0.61 on average) were 25% off, and 100% had the right sign. So rev-vdW-DF2 missed our pass mark (0.2 eV and 25%, with differences under 50% off and 85% right in sign). Trends between faces are barely tested. No measured case had a halogen, a precursor or a large ligand, or was on Mo or a compound.", "In all 26 whole reactions that were checked against tabulated enthalpies (of metal halides, carbonyls and RuO₄), all four methods put the way from the gaseous precursor to the film too far uphill, by a mean 1.6 to 1.9 eV a molecule (47% to 57% of the mean size). Their spread doesn't show this error, and how it's shared among the steps is unknown.", "A random 75 early fragments were searched again, about three times as hard and from another seed. In rev-vdW-DF2 that found a state over 0.1 eV lower (3% of a mean formation energy) in 6 of them, by at most 0.8 eV. The larger ones among them had had about 50 to 65 starts on PET-MAD, where later ones have 112."], "first_starts_that_became_something_else_on_PET-MAD": {"Al* + C2H5*": 1}, "formation_energy_eV": {"reaction": "Al(solid) + 2 CH4(g) → Al(C2H5)* + 1.5 H2(g)", "rev-vdW-DF2": 0.18, "r²SCAN+rVV10": 0.34, "optB88-vdW": 0.03, "RPBE": 0.5, "range": "0.47 eV, 179% of their mean size (0.31 eV without RPBE)", "signs": "too near zero to tell"}, "in_rev-vdW-DF2": {"bonded": "Al to 4 Al", "bonds_to_the_slab_Å": {"Al1–Al(s)": [2.68, 2.69, 2.69, 2.69]}, "own_bonds_Å": {"Al1–C2": 1.99, "C2–H3": 1.1, "C2–H4": 1.1, "C2–C5": 1.53, "C5–H6": 1.1, "C5–H7": 1.1, "C5–H8": 1.1}, "bader_charge_e": 0.27, "bader_charges_e": {"Al1": 0.96, "C2": -0.64, "H3": -0.01, "H4": -0.01, "C5": 0.04, "H6": -0.01, "H7": -0.02, "H8": -0.02}, "work_function_eV": {"clean": 4.22, "with_it": 4.38}, "largest_move_of_a_slab_atom_Å": 0.23, "wavenumbers_cm-1": "31 45 68 135 164 194 225 273 581 592 893 926 978 1148 1209 1362 1395 1443 1451 2917 2921 2959 2972 2983", "structure_Å": "Al1 0.00 0.00 1.92; C2 -0.17 0.07 3.90; H3 0.66 0.68 4.30; H4 -0.02 -0.95 4.30; C5 -1.52 0.64 4.36; H6 -1.60 0.68 5.46; H7 -2.36 0.04 3.98; H8 -1.67 1.67 3.99; Al(s) -0.39 1.92 0.08; Al(s) 1.92 0.38 0.09; Al(s) -1.92 -0.38 0.08; Al(s) 0.39 -1.92 0.09"}, "run_times": ["a search for a fragment's poses with the learned potential PET-MAD (92 atoms): 707 s on 16 vCPUs (Intel Xeon).", "relaxations with a learned potential, and not DFT (92 atoms): 8 s on one shared H100.", "rev-vdW-DF2 relaxation of a slab, 5 runs (84 to 92 atoms): 53 to 429 s each on 16 vCPUs (AMD EPYC, Intel Xeon).", "rev-vdW-DF2 single point on a slab, with a search for lower electronic states, 3 runs (84 to 92 atoms): 37 to 893 s each on 16 vCPUs (AMD EPYC, Intel Xeon).", "r²SCAN+rVV10 single point on a slab, with a search for lower electronic states, 2 runs (84 to 92 atoms): 130 to 141 s each on 16 vCPUs (AMD EPYC).", "optB88-vdW single point on a slab, with a search for lower electronic states, 2 runs (84 to 92 atoms): 73 to 112 s each on 16 vCPUs (Intel Xeon).", "RPBE single point on a slab, with a search for lower electronic states, 2 runs (84 to 92 atoms): 41 to 44 s each on 16 vCPUs (AMD EPYC, Intel Xeon).", "rev-vdW-DF2 force constants of an adsorbate by finite differences in the DFT code, 2 runs (92 atoms): 354 to 1,055 s each on 16 vCPUs (AMD EPYC, Intel Xeon)."]}